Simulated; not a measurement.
{"formula": "ScPtCu2", "space_group": "I4/mmm", "property": "optical response and colour of a metal", "method": {"name": "r²SCAN", "program": "dft", "known_error": "In our tests on 21 metals, its reflectance near 633 nm missed the measured one by 4 percentage points in the median, but by 19 to 28 in copper, TiN and AuAl₂, and in an earlier test by 38 in VN."}, "notes": ["The spectrum is that of independent particles, without local fields or spin–orbit coupling. The free electrons' damping isn't calculated, but taken as 0.1 eV. The transitions between bands are smeared by 0.1 eV, and their lifetimes, which would smooth peaks and dips, are left out.", "A reflectance is a flat surface's at normal incidence, and the colour is that of its mirror reflection in daylight. They and ε are means over polarisations. The film is free-standing and has that mean ε, and the sunlight is AM1.5G. The sphere is far smaller than the wavelength, and a value for a range is a mean over photon energy.", "r²SCAN puts the filled d bands of Cu too high, so any transitions from them begin too low, in a true metal by some tenths of an eV.", "The lowest plasmon is taken as the first energy at which ε₁ rises through zero with an ε₂ under 2, or under 5 if that zero is sharp. The strongest peak of energy loss can lie far higher. Over 8 eV ε₁ often grazes zero, so the plasmon can be many eV wide, and another zero could have counted. Its energy hasn't been tested against measurement."], "values": {"unscreened_plasma_energy_of_free_electrons_eV": 5.25, "least_unscreened_plasma_energy_over_polarisations_eV": 4.76, "polarisation_of_plasmon_and_onset": "across c", "lowest_plasmon_eV": 13.62, "interband_onset_eV": null, "reflectance_percent": {"450 nm": 52, "550 nm": 48, "633 nm": 44, "650 nm": 44}, "permittivity_at_633_nm": {"ε1": 13, "ε2": 15}, "interband_ε2": {"0.5 eV": 23, "0.75 eV": 8.8, "1 eV": 8.6, "1.25 eV": 6.0, "1.5 eV": 7.8, "2 eV": 16, "3 eV": 21, "5 eV": 9.0}, "colour_CIELAB": {"L*": 75, "a*": -1, "b*": -4, "C*": 4}, "sunlight_absorbed_by_an_opaque_piece_percent": 49, "daylight_through_a_10_nm_film_percent": 23, "width_of_hyperbolic_range_eV": 0.0, "absorption_of_a_small_sphere_in_water_um2_per_um3": {"400 to 700 nm": 9.8, "700 to 1350 nm": 8.3}, "mean_interband_ε2_from_800_to_2500_nm": 9.0}, "structure": {"cell": {"a": 3.804, "c": 7.97}, "sites": [["Sc", "2a", 0, 0, 0], ["Pt", "2b", 0, 0, 0.5], ["Cu", "4d", 0, 0.5, 0.25]], "relaxed_in": "r²SCAN", "starting_structure": "a calculated one from the Alexandria database"}, "ground_state": {"method": "r²SCAN", "program": "dft", "energy_above_hull_meV_per_atom": 40, "magnetic_order": "none"}, "notes_on_the_results": {"notes": ["The free electrons' plasma energy is 5.25 eV (5.5 across c and 4.8 along c). The plasmon is given for light polarised across c, where the crystal conducts best. That polarisation's ε₁ first rises through zero at 1.28 eV, but with an ε₂ of 7.6 that is too damped to count as a plasmon. The lowest zero that is sharp, or has little loss, is the plasmon at 13.62 eV.", "Up to 8 eV, the mean ε₂ of the transitions between bands has a local peak of 21 at 2.6 eV. For light polarised across c, the ε₂ of the transitions between bands is already over 1 at 0.3 eV, the lowest energy that is looked at, so no onset is given. A clear window, in which it stays under 1 just above the plasmon, is looked for only where the plasmon lies under 5 eV.", "At 633 nm, depending on the polarisation, it reflects 46% across c and 41% along c, a contrast of 6 points by the unrounded values.", "Between 0.5 and 5 eV, a small sphere of it in water absorbs with its most prominent peak at 1.22 eV, where its cross-section for each volume is 15 μm² per μm³ and ε is −3.0 + 7.8i for the polarisation that absorbs most. By 5 eV that cross-section has risen further, to 59. The sphere's plasmon needs ε₁ near −3.5 and a small ε₂.", "From 2.70 eV to 3.12 eV, ε₁ is negative for one polarisation and positive for another, and that is the widest of several such stretches. But to count as hyperbolic it has to be larger in size than ε₂ in both, and no such range is 0.05 eV wide. Within that stretch it comes nearest at 2.80 eV, where ε is −1.1 + 19i across c and 17 + 20i along c."]}, "run_times": {"this_property": ["r²SCAN single point with independent-particle optics (4 atoms, 1,024 k-points, 64 bands, k·p interpolation between the k-points): 51 s on 4 vCPUs (Intel Xeon)."]}}